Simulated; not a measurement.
{"formula": "Ni7Si", "space_group": "Fm-3m", "property": "shifts of the vibrations at Γ with pressure", "method": {"name": "harmonic modes at Γ, from force constants by displacements in r²SCAN, in cells with 2% less and more volume, with the shape and atoms relaxed, in the same magnetic order", "program": "The DFT code, with our own scripts for the modes and their slopes", "known_error": "In our only test on a metal, Sb, the slope was nearly twice the measured one, while in 14 insulators without moments, half of 62 measured slopes, all under 10 cm⁻¹ per GPa, were met within 0.4."}, "notes": ["A Grüneisen parameter is −d ln ν/d ln V, and a slope is that times the frequency over the bulk modulus, both at zero pressure and 0 K.", "In our tests, two codes' Grüneisen parameters differed by up to 0.15 for lines above 170 cm⁻¹, and mostly by up to 0.4 for those from 90 to 150, and none under 90 was compared. For a line near 90 cm⁻¹ that pressure softens fast, they were −5.9 and −4.4.", "In our tests on 20 non-magnetic metals in r²SCAN, 1.5 times the k-points along each axis changed the highest line's Grüneisen parameter by 3% or less in 18, and by 10 and 14% in the other two.", "The k-points can move a metal's low modes far: in our tests a denser mesh raised one by half in one metal, and made a large imaginary one real in another.", "The remaining notes are on the crystal's structure and ground state.", "r²SCAN can give a metal moments that are too large, or that the real one lacks, and can choose the wrong order."], "caution": "Some of these results are doubtful; see the notes after them.", "structure": {"cell": {"a": 6.95}, "sites": [["Ni", "4a", 0, 0, 0], ["Ni", "24d", 0, 0.25, 0.25], ["Si", "4b", 0.5, 0.5, 0.5]], "relaxed_in": "r²SCAN", "starting_structure": "a calculated one from the Alexandria database"}, "values": {"highest_mode_slope_cm-1_per_GPa": 3.1, "highest_mode_gruneisen_parameter": 2.07, "least_gruneisen_parameter_of_modes_from_50_cm-1": 1.38, "modes": [{"frequency_cm-1": 119, "symmetry": "T2u", "allowed_in": "neither Raman nor infrared", "gruneisen_parameter": 1.9, "slope_cm-1_per_GPa": 1.0, "kinetic_energy_and_motion": "Ni 100%"}, {"frequency_cm-1": 167, "symmetry": "T1u", "allowed_in": "infrared", "gruneisen_parameter": 1.6, "slope_cm-1_per_GPa": 1.2, "kinetic_energy_and_motion": "Ni 72%, Si 28%"}, {"frequency_cm-1": 173, "symmetry": "Eu", "allowed_in": "neither Raman nor infrared", "gruneisen_parameter": 1.38, "slope_cm-1_per_GPa": 1.1, "kinetic_energy_and_motion": "Ni 100%"}, {"frequency_cm-1": 215, "symmetry": "T2u", "allowed_in": "neither Raman nor infrared", "gruneisen_parameter": 1.71, "slope_cm-1_per_GPa": 1.6, "kinetic_energy_and_motion": "Ni 100%"}, {"frequency_cm-1": 236, "symmetry": "T1u", "allowed_in": "infrared", "gruneisen_parameter": 2.07, "slope_cm-1_per_GPa": 2.2, "kinetic_energy_and_motion": "Ni 65%, Si 35%; stretches Ni–Si"}, {"frequency_cm-1": 306, "symmetry": "T1u", "allowed_in": "infrared", "gruneisen_parameter": 2.42, "slope_cm-1_per_GPa": 3.3, "kinetic_energy_and_motion": "Ni 96%"}, {"frequency_cm-1": 329, "symmetry": "T1u", "allowed_in": "infrared", "gruneisen_parameter": 2.3, "slope_cm-1_per_GPa": 3.4, "kinetic_energy_and_motion": "Ni 73%, Si 27%; stretches Ni–Si"}, {"frequency_cm-1": 335, "symmetry": "A2u", "allowed_in": "neither Raman nor infrared", "gruneisen_parameter": 2.07, "slope_cm-1_per_GPa": 3.1, "kinetic_energy_and_motion": "Ni 100%"}], "bulk_modulus_GPa": 223}, "ground_state": {"method": "r²SCAN", "program": "dft", "energy_above_hull_meV_per_atom": 20, "magnetic_order": "ferromagnetic"}, "notes_on_the_results": {"notes": ["If it's really a metal, free electrons largely hide the infrared lines.", "A separate calculation of its harmonic spectrum, by frozen waves, found no imaginary mode at its own wavevectors."]}, "run_times": {"this_property": ["r²SCAN relaxation in a fixed cell, 3 runs (8 atoms, 1,024 k-points, spin-polarised, 1 step): 7 to 10 s each on 16 vCPUs (AMD EPYC), summing to 26 s.", "r²SCAN finite-difference Γ-point phonons with their ground state, 3 runs (8 atoms, 1,024 k-points, spin-polarised): 1.7 to 6.2 min each on 16 vCPUs, summing to 13 min.", "Together these used 3.7 vCPU-hours."]}}